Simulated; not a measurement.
{"formula": "KThP3O10", "space_group": "P2_12_12_1", "property": "relaxed structure and formation energy", "method": {"name": "r²SCAN", "program": "our DFT code", "known_error": "On oxides and halides in our tests, it missed measured formation enthalpies by 0.07 eV per atom and volumes by 1% on average. Its competing phases and elements may have used any of our builds. Put on one zero, their energies agreed within 0.13 meV per atom in nine of ten, but about one magnetic run in fifty ended in another state."}, "notes": ["A learned potential took the relaxation's first steps, and DFT finished it. No distortion of lower symmetry was looked for, except any that an order of spins or orbitals brings, so the crystal may be unstable against one.", "The values with spin–orbit coupling rest on a further run, with no atom moved. All the others leave it out. In our tests on ThN and ThTe, the coupling raised the formation energy by 0.01 eV per atom in our DFT code, but by 0.06 and 0.03 in VASP.", "The hull is built from a list of measured and predicted phases of these elements, in the same method. Most of those were relaxed by a learned potential and then loosely by DFT, which in a few left the potential's cell as it was.", "In our tests the cohesive energies of Th to Cm missed by up to 1 eV per atom.", "A label such as P1 counts that element's sites, in the structure's order.", "The formation energy is relative to bcc K, fcc Th, black P (measured enthalpies usually start from red P or else from white P, which lies higher) and O₂ molecules.", "Our list of phases has no other structure of this formula, so none was compared.", "Thorium has no stable isotope, so this crystal is radioactive.", "The gap in r²SCAN is typically 20 to 30% too narrow, by our tests.", "With spin–orbit coupling a gap in r²SCAN is usually too narrow, so it needn't be nearer the real one than the gap without."], "caution": "Some of these results are doubtful; see the notes after them.", "values": {"formation_energy_eV_per_atom": -2.829, "energy_above_hull_meV_per_atom": 0, "cohesive_energy_eV_per_atom": 5.85, "band_gap_eV": 5.8, "gap_is_direct": true, "least_direct_gap_eV": 5.8, "density_g_per_cm3": 4.11, "volume_Å3_per_atom": 14.13, "magnetic_order": "none", "formation_energy_with_spin_orbit_eV_per_atom": -2.829, "band_gap_with_spin_orbit_eV": 5.69, "least_direct_gap_with_spin_orbit_eV": 5.69, "dimensions_of_bonding": 3, "is_polar": false, "nearest_neighbours_Å": {"P–O": 1.5, "Th–O": 2.36, "K–O": 2.82}, "neighbours": {"K": "10 O at 2.82 to 3.53 Å [3 more O at 3.66 to 3.68 Å]", "Th": "8 O at 2.36 to 2.53 Å", "P1, P2 and P3": "4 O at 1.50 to 1.63 Å", "O1, O2, O3, O4, O8 and O9": "1 P at 1.50 to 1.52 Å, 1 Th at 2.36 to 2.53 Å and 1 K at 2.82 to 3.11 Å", "O5": "1 P at 1.51 Å, 1 Th at 2.42 Å and 2 K at 3.08 and 3.24 Å", "O6": "2 P at 1.60 and 1.63 Å (120° apart)", "O7": "2 P at 1.56 and 1.63 Å (145° apart) and 1 K at 3.13 Å", "O10": "1 P at 1.52 Å, 1 Th at 2.38 Å and 1 K at 3.53 Å"}, "shortest_distances_of_other_pairs_Å": {"K–P": 3.37, "K–Th": 3.97}, "lowest_mixture_of_other_formulas": [{"formula": "KTh2(PO4)3", "space_group": "C2/c", "share_of_atoms": 0.4, "formation_energy_eV_per_atom": -3.142, "structure_is_from": "the Materials Project"}, {"formula": "ThP4O12", "space_group": "P-1", "share_of_atoms": 0.378, "formation_energy_eV_per_atom": -2.702, "structure_is_from": "the Materials Project"}, {"formula": "KPO3", "space_group": "P2_1/c", "share_of_atoms": 0.222, "formation_energy_eV_per_atom": -2.45, "structure_is_from": "the Materials Project"}], "energy_above_that_mixture_meV_per_atom": -7}, "structure": {"cell": {"a": 8.25, "b": 10.064, "c": 10.21}, "sites": [["K", "4a", 0.1576, 0.0142, 0.0806], ["Th", "4a", 0.1119, 0.4973, 0.0982], ["P", "4a", 0.0239, 0.6214, 0.759], ["P", "4a", 0.2003, 0.2675, 0.3738], ["P", "4a", 0.2284, 0.7487, 0.3663], ["O", "4a", 0.0113, 0.5336, 0.8775], ["O", "4a", 0.0927, 0.5583, 0.638], ["O", "4a", 0.1022, 0.3667, 0.295], ["O", "4a", 0.1222, 0.8631, 0.408], ["O", "4a", 0.1314, 0.1287, 0.3759], ["O", "4a", 0.1289, 0.7501, 0.795], ["O", "4a", 0.1492, 0.1807, 0.7618], ["O", "4a", 0.1468, 0.6403, 0.2889], ["O", "4a", 0.1714, 0.2995, 0.9809], ["O", "4a", 0.2448, 0.3192, 0.5087]], "relaxed_in": "r²SCAN", "before_relaxation": {"source": "a calculated one from the Materials Project", "space_group": "P2_12_12_1", "cell": {"a": 8.331, "b": 10.141, "c": 10.359}, "sites": [["K", "4a", 0.1537, 0.013, 0.0738], ["Th", "4a", 0.1108, 0.4972, 0.0984], ["P", "4a", 0.0252, 0.621, 0.7611], ["P", "4a", 0.1991, 0.27, 0.3746], ["P", "4a", 0.2284, 0.7477, 0.364], ["O", "4a", 0.0094, 0.5344, 0.8795], ["O", "4a", 0.0952, 0.5571, 0.6416], ["O", "4a", 0.1024, 0.3691, 0.2951], ["O", "4a", 0.122, 0.8625, 0.405], ["O", "4a", 0.1291, 0.1316, 0.3785], ["O", "4a", 0.1302, 0.7501, 0.7969], ["O", "4a", 0.1468, 0.1812, 0.7625], ["O", "4a", 0.1471, 0.6413, 0.2845], ["O", "4a", 0.1753, 0.303, 0.9789], ["O", "4a", 0.2438, 0.3232, 0.5082]]}}, "notes_on_the_results": {"notes": ["Through its 8 O, Th shares corners with 8 P. Through its 4 O, P1 shares corners with 2 Th and 2 P (P–O–P 120 to 145°). Through their 4 O, P2 and P3 each share corners with 3 Th and 1 P (P–O–P 120 to 145°). That count leaves out K.", "The relaxed crystal is itself among the listed phases, one from the Materials Project, and the Materials Project or the COD lists a sample in its space group.", "No moments survive from a start with parallel spins.", "The band gap is direct, at a point near k = (0.25, 0, 0.22). The valence bands are as high at a point near k = (0.33, 0, 0), to within 0.01 eV. The conduction bands are as low at the zone-boundary point k = (0.5, 0, 0.5), to within 0.01 eV. Here k is in the reciprocal axes of the conventional cell.", "Its band edges weren't searched for again with spin–orbit coupling, so its gap with that may be too wide."]}, "run_times": {"relaxation_and_ground_state": ["The learned potential PET-MAD, first guess at the structure, which DFT may not use (60 atoms): 13 s on 4 vCPUs (Intel Xeon).", "Our DFT code, r²SCAN single point, 2 runs (60 atoms): 29 s (54 k-points) and 30 s (3×3×3 k-mesh, spin-polarised) on 16 vCPUs (AMD EPYC).", "Our DFT code, r²SCAN single point (60 atoms, 8 k-points): 23 s on 4 vCPUs (AMD EPYC).", "Our DFT code, r²SCAN relaxation (60 atoms, 3×3×3 k-mesh, 7 steps): 37 s on 16 vCPUs (AMD EPYC).", "Our DFT code, r²SCAN single point with band energies, 2 runs (60 atoms, 3×3×3 k-mesh): 48 s (bands at 33 k-points) and 81 s (bands at 49 k-points) on 16 vCPUs (AMD EPYC).", "Our DFT code, r²SCAN+SOC single point with band energies (60 atoms, 8 k-points, bands at 15 k-points): 97 s on 16 vCPUs (AMD EPYC).", "Together these used 88 vCPU-minutes."]}}